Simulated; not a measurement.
{"formula": "B4C", "space_group": "R-3m", "property": "sound speeds, the Debye temperature, and rough estimates of the thermal conductivity", "method": {"name": "Christoffel's equation for sound, starting from the crystal as relaxed in revPBE+D3", "program": "dft", "run_in": "revPBE+D3", "by_quantity": ["Debye temperature, longitudinal speed of sound, transverse speed of sound: revPBE+D3, from the elastic constants"], "in_general": "The elastic constants, from strained cells in the ground state's own method, give the speeds and the Debye temperature. Cahill's model gives the conductivity of a glass, and Slack's formula a rough one for the crystal, with no scattering calculated and the anharmonicity guessed from Poisson's ratio. In our test on 51 measured crystals, with r²SCAN's elastic constants, Slack's was typically off by a factor of 2.6, either way. The ground state's own program gives the stresses. Our own scripts fit the elastic constants to them, and apply the published formulas.", "caveats": ["This is the ideal B₁₂(CCC) structure that was first published. Real boron carbide has mostly B₁₁C icosahedra and C–B–C chains, and a model of that is calculated apart."]}, "structure": {"cell": {"a": 5.598, "c": 12.007}, "sites": [["B", "18h", 0.108, 0.892, 0.3858], ["B", "18h", 0.1655, 0.8345, 0.1406], ["C", "3a", 0, 0, 0], ["C", "6c", 0, 0, 0.1109]], "relaxed_in": "revPBE+D3", "starting_structure": "a calculated one from the Materials Project"}, "values": {"longitudinal_sound_speed_of_a_polycrystal_in_km/s": 13.61, "shear_sound_speed_of_a_polycrystal_in_km/s": 8.39, "Debye_mean_of_the_sound_speeds_in_km/s": 9.21, "highest_sound_speed_in_any_direction_in_km/s": 14.47, "lowest_sound_speed_in_any_direction_in_km/s": 7.35, "acoustic_impedance_of_a_polycrystal_in_MRayl": 34.5, "Debye_temperature_from_the_elastic_constants_in_K": 1417, "least_lattice_thermal_conductivity_at_300_K_by_Cahill's_model_in_W/(m_K)": 1.89, "lattice_thermal_conductivity_at_300_K_by_Slack's_formula_in_W/(m_K)": 68.9}, "notes_on_the_results": {"notes": ["Sound, from the elastic constants by the DFT code's revPBE+D3: in a polycrystal 13.61 km/s lengthwise and 8.39 in shear, from a bulk modulus of 232 GPa, a shear modulus of 178 GPa and a density of 2.53 g/cm³. Its acoustic impedance is 34.5 MRayl.", "The three waves' speeds in km/s are 14.20, 8.93 and 7.35 along a; 14.47, 7.58 and 7.58 along c. Over all directions they range from 7.35 to 14.47.", "Debye temperature: 1417 K, from a mean speed of 9.21 km/s, which is over the single crystal's directions and weights the slowest waves most.", "Cahill's model gives 1.89 W/(m K) at 300 K for the conductivity that its lattice would have as a glass, which is roughly the least that it could have.", "Slack's formula gives 69 W/(m K) at 300 K, for 15 atoms in the primitive cell and a Grüneisen parameter of 1.26, which is only guessed from Poisson's ratio, 0.19. No scattering of phonons was calculated."]}, "run_times": {"this_calculation": ["revPBE+D3 relaxation in a fixed cell for the elastic constants, 4 runs (15 atoms, 243 k-points, 5 steps): 6 to 43 s each on 16 vCPUs (Intel Xeon), summing to 1.7 min.", "revPBE+D3 relaxation in a fixed cell for the elastic constants (15 atoms, 243 k-points, 1 step): 5 s on 4 vCPUs (Intel Xeon).", "Together these used 27 vCPU-minutes."]}}